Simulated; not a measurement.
{"property": "capture of carriers at a defect's level", "host": "α-Al₂O₃", "formula": "Al2O3", "space_group": "R-3c", "defect": "a vacancy of Al", "symbol": "v_Al", "level": "(-2/-3)", "series": ["Capture at the levels of v_Al in α-Al₂O₃", "Capture at the (-2/-3) level of v_Al in α-Al₂O₃, alone and with a neighbouring defect", "Capture at the (-2/-3) level of defects on a site of Al in α-Al₂O₃", "Capture at the (-2/-3) level of a vacancy on a cation's site, in several hosts"], "method": "Every value is calculated by DFT, and not measured, in our plane-wave PAW DFT code. Each is under its method's name: the screened hybrid HSE06; DD-r²SCAN, which is r²SCAN with a share of 1/ε∞ = 0.322 of unscreened exact exchange; the middle-range hybrid HISS; or plain r²SCAN, whose gap is too narrow. The cell has 190 sites, on r²SCAN's lattice, with one mean-value k-point and smooth cutoffs centred on 510 eV (HSE06 and HISS) and 540 eV (DD-r²SCAN and r²SCAN). Each charge's start came from a search of many sites, shapes and spins in r²SCAN and HSE06, on an earlier build. HSE06 relaxed those starts. To find two states that a downhill path joins, one charge's structure is then given the other charge and relaxed. Each method relaxed both states at those spins, and followed each along the line through the minima, with closed shells kept unpolarised. Lower electronic states were searched for at both minima's structures, and not at the other points. The points take a looser SCF tolerance than the default, which moved a test's energy by under 0.2 meV. Where the carrier leaves its orbital on the defect, the difference of the two curves is extended as a straight line. Levels have Kumagai and Oba's correction (Phys. Rev. B 89, 195205), and count from that method's own band edges. The ions beyond the cell are added, as a second vibration that a point charge displaces, to the relaxation energies, Huang–Rhys factors, light, barriers and cross-sections. Cross-sections follow Alkauskas, Yan and Van de Walle (Phys. Rev. B 90, 075202), on each method's anharmonic curves. All take HSE06's electron–phonon coupling with the bands within 26 meV of the edge, uncorrected for the cell's charge, and a point charge's Sommerfeld factor at HSE06's harmonic mean mass. That analysis is by our own code. There is no spin–orbit coupling, dispersion term, vibrational entropy or narrowing of the gap by vibrations.", "lab_check": {"result": "This kind missed most of the marks that were set before it was compared with measurements. Only its levels passed. The figures are HSE06's, mostly for Si, Ge and GaN, and no gate oxide or silicon nitride was checked.", "levels": "Passed in HSE06 and DD-r²SCAN, and missed in the other two. 55 of 57 were found, and missed by 0.13 eV on average (10% of the gap), and by up to 0.67. DD-r²SCAN's missed by 0.13, HISS's by 0.18 and r²SCAN's by 0.28. Differences within a host missed by 0.14 eV, which is 90% of their mean size, though those over 0.2 eV had the right sign in 93% of pairs. The only three in oxides (Ga₂O₃ and ZnO) were all about 0.4 eV too shallow (34 to 71% of their depth). HSE06's gaps of GaN and AlN are 8% too narrow, and the other hybrids' 5 to 16% too wide. Oxides' gaps may be further off.", "relaxation_energies": "Missed. 20 were too large by 0.17 eV on average (53% of the measured mean), as an offset and not a factor, and the other hybrids' were larger still. In GaN about 0.07 eV of that comes from how the measured ones are defined. Changes within a host were good to 28%, and those over 0.1 eV had the right sign in 96% of pairs. Ten phonon energies were 37% too low, largely as they leave out the ions beyond the cell.", "light": "Missed. All 16 energies were too low, by 0.45 eV on average (17%; DD-r²SCAN's missed by 12% and HISS's by 11%) and by up to 1.3 in ZnO, though changes over 0.2 eV within a host all had the right sign. Ten widths in GaN were within 11% on average, but their order was unreliable.", "cross_sections": "Missed badly. 30 of 44 got a value. The 16 that release under three times their relaxation energy were off by a median factor of 10, and by up to 10⁵. The other 14 were off by a median factor of about 6,000, and by up to 10¹⁰ or more, nearly all too low, as were all 7 at attractive centres.", "barriers": "Missed. The cross-sections' own had a value for only 11, which missed by 0.02 eV on average, or as much as their size. Of the 16 classical barriers on the curves, 8 were under 0.1 eV, and the rest were 0.12 to 2.3 eV. So a high barrier or a small cross-section here doesn't show that the real capture is slow."}, "known_error": "A random sample, of 69 levels of 25 defects, was repeated in HSE06 in a cell about twice as large, at one k-point. In gaps over 2 eV the levels moved by 0.3% of the gap on average, the relaxation energies by 1.5% of their mean and the barriers by 5% of theirs. In narrower gaps those were 1.3%, 7% and 27%, the last mostly in a few cases. Cross-sections typically moved under twofold, but at worst by over 10⁵ (in Ge). By the later, fuller set of those repeats, about one in nine distances between the minima, and one in seven Huang–Rhys factors, moved by 10% or more. Searching 26 crossings in all coordinates changed their barriers by about 20% of their mean, and lowered 5 by over 0.1 eV. In a small cell, VASP's HSE06 repeated 172 sums of the two relaxation energies to 0.3% of their mean in the wider gaps, and to 0.5% in the narrower. In one more it ended in another electronic state, and was 55% higher. A barrier that rests on an extended curve is rough. Searching 61 defects again, with three times the random moves, found a lower state at 7 of their 183 stable charges (4%).", "definitions": "Q is the mass-weighted distance along the straight line from the higher charge's minimum (x = 0) to the lower's (x = 1). A charge's relaxation energy is its energy at the other's structure above its own minimum. Its phonon energy is from the cell's curvature along Q about that minimum, and its Huang–Rhys factor counts the phonons in its relaxation. A barrier on the curves is the least classical energy at which the two states meet, with the carrier at its band's edge. Tunnelling or a crossing off the line can make a real activation energy far lower, and a repulsive centre's field adds to it. Marcus's is (released − λ)²/4λ, for the mean relaxation energy λ, where the two are within twofold. A capture is inverted if it releases more than the final charge's relaxation energy. Light's energies are vertical ones, between the level and that band's edge. They're given where they lie in the gap and both charges keep the carrier on the defect, and don't show that it glows. A width is at half height, for a Gaussian. It takes one vibration along the line for all those in the cell, and so is narrower than they would give wherever soft and stiff ones both take part. A cross-section is for direct capture by many phonons alone, into one final structure, and is the coefficient over √(3kT/m), with the density-of-states mass. It leaves out capture through excited or hydrogen-like states, other vibrations, Auger capture and light, so a real one can be far larger. The carrier is taken to be in its band, though many oxides trap holes by themselves. A host's atom between the sites, with an empty site beside it, has sometimes just swung aside by about 1 Å, with its bonds whole. A small v is a vacancy.", "notes_with_values_in_HSE06_unless_they_name_another_method": ["Some of these results are doubtful; see the notes after them."], "band_gap_eV": {"HSE06": 8.11, "DD-r²SCAN": 10.15, "HISS": 9.45, "r²SCAN": 7.15}, "level_above_valence_band_eV": {"HSE06": 1.88, "DD-r²SCAN": 2.97, "HISS": 2.42, "r²SCAN": 1.28}, "distance_between_the_minima_u½Å": {"HSE06": 1.5, "DD-r²SCAN": 1.62, "HISS": 1.61, "r²SCAN": 0.6}, "longest_move_of_an_atom_Å": {"HSE06": 0.16, "DD-r²SCAN": 0.19, "HISS": 0.19, "r²SCAN": 0.05}, "part_of_each_relaxation_energy_from_ions_beyond_the_cell_eV": 0.39, "states": [{"charge": -2, "net_spin_μB": 1, "structure_in_HSE06": "One Al lies between the sites, with 6 O at 1.91 to 1.93 Å. A 6-fold site of Al is empty, 1.92 Å from the Al. A 6-fold site of Al is empty, 1.92 Å from the Al. The two empty sites are 3.85 Å apart.", "relaxation_energy_eV": {"HSE06": 1.03, "DD-r²SCAN": 1.58, "HISS": 1.56, "r²SCAN": 0.55}, "phonon_energy_meV": {"HSE06": 59, "DD-r²SCAN": 62, "HISS": 62, "r²SCAN": 62}, "Huang_Rhys_factor": {"HSE06": 14.0, "DD-r²SCAN": 23.0, "HISS": 22.0, "r²SCAN": 6.2}}, {"charge": -3, "net_spin_μB": 0, "structure_in_HSE06": "One Al lies between the sites, with 6 O at 1.92 Å. A 6-fold site of Al is empty, 1.92 Å from the Al. A 6-fold site of Al is empty, 1.92 Å from the Al. The two empty sites are 3.85 Å apart.", "relaxation_energy_eV": {"HSE06": 1.52, "DD-r²SCAN": 1.71, "HISS": 1.71, "r²SCAN": 0.59}, "phonon_energy_meV": {"HSE06": 67, "DD-r²SCAN": 68, "HISS": 68, "r²SCAN": 67}, "Huang_Rhys_factor": {"HSE06": 21.0, "DD-r²SCAN": 23.0, "HISS": 23.0, "r²SCAN": 6.5}}], "electron_capture": {"reaction": "v_Al(-2) + e⁻ → v_Al(-3)", "centre": "repulsive", "energy_released_eV": {"HSE06": 6.23, "DD-r²SCAN": 7.18, "HISS": 7.02, "r²SCAN": 5.87}, "barrier_on_the_curves_eV": {"HSE06": "over 2.5", "DD-r²SCAN": "over 2.5", "HISS": "over 2.5", "r²SCAN": "over 2.5"}, "Marcus's_barrier_eV": {"HSE06": "over 2.5", "DD-r²SCAN": "over 2.5", "HISS": "over 2.5", "r²SCAN": "over 2.5"}, "emitted_light_eV": {"HSE06": 4.71, "DD-r²SCAN": 5.47, "HISS": 5.31, "r²SCAN": 5.28}, "its_width_at_0_K_eV": {"HSE06": 0.81, "DD-r²SCAN": 0.83, "HISS": 0.84, "r²SCAN": 0.56}, "absorbed_light_that_frees_the_carrier_eV": {"HSE06": 7.26, "DD-r²SCAN": 8.76, "HISS": 8.58, "r²SCAN": 6.42}, "doubts_on_the_cross_section": "In HSE06 the capture releases over three times its relaxation energy, where one vibration gives far too little, and other routes usually take over.", "direct_multiphonon_cross_section_at_300_K_cm²": {"HSE06": "under 1e-24", "DD-r²SCAN": "under 1e-24", "HISS": "under 1e-24", "r²SCAN": "under 1e-24"}, "in_HSE06": {"coupling_eV_per_u½Å": 0.0075, "coupling_taken_at": "v_Al(-2)", "Sommerfeld_factor_at_300_K": 0.00023}}, "hole_capture": {"reaction": "v_Al(-3) + h⁺ → v_Al(-2)", "centre": "attractive", "energy_released_eV": {"HSE06": 1.88, "DD-r²SCAN": 2.97, "HISS": 2.42, "r²SCAN": 1.28}, "barrier_rests_on_an_extended_curve_in": "HSE06, DD-r²SCAN, HISS and r²SCAN", "Marcus's_barrier_eV": {"HSE06": 0.07, "DD-r²SCAN": 0.27, "HISS": 0.09, "r²SCAN": 0.22}, "emitted_light_eV": {"HSE06": 0.85, "DD-r²SCAN": 1.39, "HISS": 0.86, "r²SCAN": 0.73}, "its_width_at_0_K_eV": {"DD-r²SCAN": 0.75, "r²SCAN": 0.53}, "absorbed_light_that_frees_the_carrier_eV": {"HSE06": 3.4, "DD-r²SCAN": 4.68, "HISS": 4.14, "r²SCAN": 1.87}, "doubts_on_the_cross_section": "A value over 2.0e-14 cm² passes what s-wave scattering allows at 300 K, so it only shows that the capture is very fast.", "direct_multiphonon_cross_section_at_300_K_cm²": {"HSE06": 7.6e-14, "DD-r²SCAN": 1.3e-15, "HISS": 8.9e-14, "r²SCAN": 6.2e-15}, "its_range_among_the_hybrids_in_decades": 1.8, "in_HSE06": {"coupling_eV_per_u½Å": 0.055, "coupling_taken_at": "v_Al(-2)", "Sommerfeld_factor_at_300_K": 46.0, "coefficient_at_300_K_cm³_per_s": 6.1e-07, "cross_section_cm²": {"150 K": 1.3e-13, "450 K": 6.5e-14}, "its_activation_energy_near_300_K_eV": -0.01}}, "agreement_between_methods": {"the_level_lies": {"in the gap's lower half": "HSE06, DD-r²SCAN, HISS and r²SCAN"}, "the_lower_barrier_on_the_curves_is": {"the hole's": "HSE06, DD-r²SCAN, HISS and r²SCAN"}, "the_electron's_capture_is": {"inverted": "HSE06, DD-r²SCAN, HISS and r²SCAN"}, "the_hole's_capture_is": {"inverted": "HSE06, DD-r²SCAN, HISS and r²SCAN"}, "range_of_λ_among_the_hybrids_as_percent_of_its_mean": 24}, "atoms_in_HSE06": {"orbital_that_takes_the_carrier": "By Löwdin's projections at x = 0.5 and one k-point, which can make like atoms differ, it has 66% on O12 (mostly p) and 11% on O15 (mostly p), and 3% on the half of the atoms that is furthest from the defect.", "bonds_and_near_distances_that_change_most_Å_from_-2_to_-3": ["Al3–O14 1.940 → 2.094", "Al2–O12 1.993 → 1.846", "Al3–O12 1.888 → 1.758", "Al4–O12 1.873 → 1.768", "Al2–O13 1.869 → 1.970", "Al4–O16 1.872 → 1.960", "O12–O2 4.053 → 3.996", "O7–O1 3.956 → 3.996", "O7–O8 2.635 → 2.676"], "shortest_distances_between_a_vacancy's_neighbours_Å": ["O–O 2.63 → 2.68 (2.53 in the perfect crystal)", "O–O 2.67 → 2.68 (2.53 in the perfect crystal)", "O–O 2.67 → 2.68 (2.53 in the perfect crystal)", "O–O 2.68 → 2.68 (2.53 in the perfect crystal)", "O–O 2.68 → 2.68 (2.53 in the perfect crystal)", "O–O 2.70 → 2.68 (2.53 in the perfect crystal)"], "columns": "atom | place at x = 0, in Å from the defect's middle | move to x = 1, in Å | moments at x = 0 and 1, in μB | Bader charges likewise", "nearest_atoms": ["Al1 | 0.00 0.00 0.00 | 0.00 0.00 0.00 | 0.00 0.00 | 2.58 2.58", "O1 | 1.64 -0.10 -0.99 | 0.01 -0.02 0.03 | 0.01 0.00 | -1.72 -1.73", "O2 | -0.92 -1.37 -0.97 | 0.00 0.00 0.01 | 0.00 0.00 | -1.72 -1.72", "O3 | 0.73 -1.48 0.96 | 0.00 -0.01 0.01 | 0.00 0.00 | -1.72 -1.73", "O4 | -1.65 0.12 0.96 | 0.00 -0.01 0.01 | 0.00 0.00 | -1.72 -1.73", "O5 | 0.93 1.37 0.97 | 0.00 0.00 0.00 | 0.00 0.00 | -1.72 -1.73", "O6 | -0.72 1.50 -0.98 | -0.01 -0.01 0.01 | 0.01 0.00 | -1.72 -1.73", "O7 | -1.51 0.02 -3.37 | -0.03 -0.01 0.01 | 0.01 0.00 | -1.70 -1.71", "O8 | 0.77 -1.30 -3.38 | 0.00 -0.04 0.02 | 0.02 0.00 | -1.69 -1.71", "O9 | -0.78 -1.33 3.36 | 0.00 0.00 0.00 | 0.00 0.00 | -1.71 -1.71", "O10 | -0.76 1.34 3.36 | 0.00 0.00 0.00 | 0.00 0.00 | -1.71 -1.71", "O11 | 1.54 -0.01 3.37 | 0.00 0.00 0.00 | 0.00 0.00 | -1.71 -1.71", "O12 | 0.77 1.40 -3.40 | 0.01 -0.07 0.04 | 0.74 0.00 | -1.05 -1.71", "Al2 | -0.04 -0.06 -4.48 | 0.04 0.06 0.11 | 0.01 0.00 | 2.59 2.59", "Al3 | -0.03 2.73 -2.32 | 0.05 -0.13 -0.08 | 0.01 0.00 | 2.59 2.59", "Al4 | 2.48 1.37 -4.16 | -0.10 0.01 0.04 | 0.01 0.00 | 2.58 2.58", "O13 | -0.73 -1.51 -5.44 | 0.01 0.01 0.02 | 0.00 0.00 | -1.73 -1.72", "O14 | -0.74 4.03 -1.06 | 0.01 -0.01 0.00 | 0.00 0.00 | -1.73 -1.73", "O15 | 1.64 2.64 -5.38 | 0.04 0.03 -0.08 | 0.10 0.00 | -1.65 -1.73", "O16 | 3.87 1.37 -5.42 | -0.01 0.01 0.01 | 0.00 0.00 | -1.73 -1.73"]}, "curves_in_HSE06": {"columns": "x | Q in u½Å | the cell's energy in eV above its own minimum, of v_Al(-2) | of v_Al(-3). Brackets mark a point that the curve leaves out, as one charge's electrons are changing their state there or before it, and a dash one that wasn't obtained.", "points": ["-1.61 | -2.41 | 2.609 | 7.216", "-1.19 | -1.78 | 1.406 | 5.131", "-0.78 | -1.18 | 0.605 | 3.457", "-0.39 | -0.59 | 0.147 | 2.129", "0.00 | 0.00 | 0.000 | 1.124", "0.25 | 0.38 | 0.058 | 0.641", "0.50 | 0.75 | 0.226 | 0.289", "0.75 | 1.13 | 0.471 | 0.074", "1.00 | 1.50 | (0.638) | 0.000", "1.35 | 2.02 | (0.815) | 0.147", "1.70 | 2.55 | – | 0.611", "2.04 | 3.07 | – | 1.413", "2.39 | 3.60 | – | 2.616"]}, "host_crystal": {"primitive_cell_Å": ["-4.7596 0.0000 0.0000", "2.3798 -4.1219 0.0000", "-2.3798 1.3740 4.3321"], "supercell_matrix": [[-2, -3, -1], [0, 2, -1], [3, 0, -1]], "nearest_image_Å": 12.7, "means_over_directions_in_r²SCAN": {"optical_permittivity": 3.1, "static_permittivity": 10.1, "mean_longitudinal_optical_phonon_meV": 108}, "masses_of_one_band_and_valley_in_HSE06": {"electron": {"density_of_states": 0.38, "harmonic_mean": 0.38}, "hole": {"density_of_states": 2.1, "harmonic_mean": 0.9}}}, "notes_on_the_results": {"notes_with_values_in_HSE06_unless_they_name_another_method": ["In HSE06 and HISS the carrier changes its orbital on the defect between the minima. The curves keep to one orbital, so barriers beyond that change are less sure.", "In r²SCAN v_Al(-2) has a partly filled level, so its values are less sure."]}, "run_times": ["HSE06 relaxation and search for lower electronic states in our DFT code, 3 runs (189 atoms): 15 to 23 s each on one H200.", "HSE06 in our DFT code: both charges' relaxations, the points of both curves, and the searches for lower electronic states (189 atoms): 181 s on one H200.", "HSE06 relaxation of the perfect supercell, and band edges in the primitive cell, in our DFT code (190 atoms): 22 s on one H200.", "HSE06 electron–phonon couplings with the band edges in our DFT code (189 atoms): 102 s on one H200.", "DD-r²SCAN in our DFT code: both charges' relaxations, the points of both curves, and the searches for lower electronic states (189 atoms): 205 s on one H200.", "DD-r²SCAN relaxation of the perfect supercell, and band edges in the primitive cell, in our DFT code (190 atoms): 14 s on one H200.", "HISS in our DFT code: both charges' relaxations, the points of both curves, and the searches for lower electronic states (189 atoms): 361 s on one H200.", "HISS relaxation of the perfect supercell, and band edges in the primitive cell, in our DFT code (190 atoms): 28 s on one H200.", "r²SCAN in our DFT code: both charges' relaxations, the points of both curves, and the searches for lower electronic states (189 atoms): 647 s on 32 vCPUs (Intel Xeon).", "r²SCAN relaxation of the perfect supercell, and band edges in the primitive cell, in our DFT code (190 atoms): 12 s on 32 vCPUs (AMD EPYC)."]}